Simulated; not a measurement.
{"formula": "Hf4Mn2In5", "space_group": "P2/m", "property": "orbital make-up of the electronic states", "method": {"name": "r²SCAN, with Löwdin's projections of the states", "program": "our DFT code", "known_error": "In our tests on 61 crystals, our DFT code and VASP agreed within 0.05 eV on a centre and 1 point on a share nine times in ten, but another choice of orbitals often changes a share by 10 to 60% of itself, and typically moves a centre by 0.1 eV, or by 0.3 for an early metal's d and 0.7 for a metal's p."}, "notes": ["Our DFT code projects the states on free atoms' orbitals, made orthogonal by Löwdin's method, and our own script averages over energy, so counts and shares are approximate.", "A shell's centre is the mean energy of the middle 80% of its filled states, over all its element's atoms, and its marks are the means around their 10% and 90% points. Its count includes its share of the bonds, so a formally empty shell has one too.", "Energies are from the Fermi level, and states are counted down to −12 eV, or −17 for Hf 5d, In 5s and In 5p. A shell may have gaps between its marks, so its centre is a mean and needn't be a level. Weight in a distant band can pull a mark far out, and the centre too.", "Densities of states are of both spins, and are converged to about 5%, except beside narrow peaks and in dips. Those at the Fermi level are averaged over about 0.1 eV, so beside a steep edge they take in its tail.", "The rest of the states lies in shells that aren't named, such as most elements' outer s, or in no orbital, as between the atoms. Most metals' empty p shells aren't projected on, so their neighbours' counts and shares take in part of that weight.", "These states are calculated without spin–orbit coupling, which would split Hf 5d and In 5p.", "The remaining notes are on the crystal's structure and ground state.", "r²SCAN can give a metal moments that are too large, or that the real one lacks, and can choose the wrong order."], "structure": {"cell": {"a": 7.584, "b": 3.267, "c": 9.178, "beta": 94.71}, "sites": [["Hf", "2m", 0.2877, 0, 0.5664], ["Hf", "2m", 0.312, 0, 0.1472], ["Mn", "2n", 0.426, 0.5, 0.3696], ["In", "1b", 0, 0.5, 0], ["In", "2n", 0.0452, 0.5, 0.3322], ["In", "2n", 0.3469, 0.5, 0.8595]], "relaxed_in": "r²SCAN", "starting_structure": "a calculated one, made by putting other elements into a structure from the Materials Project or the Crystallography Open Database and relaxing it with the learned potential PET-OMat"}, "values": {"filled_shells": {"Hf 5d": {"electrons_per_atom": 3.1, "centre_eV": -2.14, "lower_mark_eV": -5.1, "upper_mark_eV": -0.5}, "Mn 3d": {"electrons_per_atom": 5.7, "centre_eV": -2.45, "lower_mark_eV": -3.7, "upper_mark_eV": -0.8}, "In 5s": {"electrons_per_atom": 1.1, "centre_eV": -6.02, "lower_mark_eV": -8.6, "upper_mark_eV": -2.4}, "In 5p": {"electrons_per_atom": 2.2, "centre_eV": -3.07, "lower_mark_eV": -7.1, "upper_mark_eV": -0.7}}, "states_at_the_fermi_level_per_eV_per_atom": 0.48, "mean_states_per_eV_per_atom_in_ranges_from_the_fermi_level": {"−1.5 to 0 eV": 0.69, "−0.3 to 0 eV": 0.49, "0 to 0.3 eV": 0.49, "0 to 1.5 eV": 0.58}, "shares_at_the_fermi_level_percent": {"Hf 5d": 43, "Mn 3d": 28, "In 5p": 20, "In 5s": 3, "the rest": 6}, "states_at_the_fermi_level_per_eV_per_atom_of_its_element": {"Hf 5d": 0.56, "Mn 3d": 0.73, "In 5s": 0.032, "In 5p": 0.21}}, "ground_state": {"method": "r²SCAN", "program": "our DFT code", "energy_above_hull_meV_per_atom": 30, "magnetic_order": "ferromagnetic"}, "notes_on_the_results": {"notes": ["Within 1.5 eV of the Fermi level the density of states, per eV and atom and averaged over about 0.1 eV, is highest (0.88) at −1.25 eV. Within 1.5 eV of the Fermi level it is lowest (0.47) at +0.05 eV."]}, "run_times": {"this_property": ["Our DFT code, r²SCAN single point with density of states (11 atoms, 220 k-points, 1,260-point k-mesh for the density of states, spin-polarised): 1.9 min on 16 vCPUs (AMD EPYC)."]}}